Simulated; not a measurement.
{"title": "Diffusion of Mo through Ta₂AlC, by Al vacancies", "series": ["Guests in Ta₂AlC, on the Al site", "Mo in conducting carbides, on a metal's site"], "method": "Plane-wave PAW DFT in our DFT code, in a neutral periodic cell of the ideal crystal, of fixed size, at 0 K, with no zero-point energy or spin–orbit coupling. The learned potential PET-OMat-S 1.0 proposed starting structures, and gives none of the values. r²SCAN relaxed them with quicker settings: a 2×2×2 k-mesh, a smearing of 0.2 eV, coarser grids, larger cores for a host's late metals, and plane waves that fade out around 390 eV. r²SCAN's energies are single points at those structures, on a 6×6×5 mesh (interpolated from a coarser one) with that cutoff at 450 eV and a search for lower electronic and magnetic states, and are extrapolated from a smearing of 0.1 eV to none. PBEsol, RPBE and optB86b-vdW gave single points on the coarse mesh, with spin only where r²SCAN has moments and with those structures stretched to each one's own lattice, and take r²SCAN's correction for the mesh. HSE06 did likewise at r²SCAN's lattice, for r²SCAN's lowest form and highest saddle alone, though a hybrid on so coarse a mesh is unreliable in a conductor. Tantalum has 13 valence electrons.", "search": "The potential found 10 forms and tried 36 paths between them. r²SCAN then made 11 relaxations, screened the saddles that could matter by single points, and made 3 climbing-image elastic bands, from bent starts. No saddle's vibrations were calculated. The search allows one vacancy, within 6.1 Å of the guest, and at most one host atom on a wrong site, so it leaves out clusters of vacancies. This is diffusion through the perfect lattice, while in a real film grain boundaries are often much faster.", "definitions": "The migration barrier is the highest saddle of the lowest path found on which the guest can travel without end, over the defect's lowest form. The pair has to travel as a whole, so the vacancy must also get round the guest, or leave it and come back. A binding energy is positive where the two attract. The activation energies are the highest saddle over the lone guest on its site, with and without the cost of making the vacancy, and hold at low temperature while few guests are paired. But where a vacancy costs less than the binding energy, most guests on these sites are paired in equilibrium, so the one with equilibrium vacancies counts from the pair, and equals the migration barrier. Clusters aren't allowed for. A guest that prefers another sort of site has to pay that difference too. A removed host atom joins its own pure element (body-centred cubic Ta; face-centred cubic Al; diamond), so energies for different sites aren't for one equilibrium. A relaxation volume is by how much the defect would swell the crystal at a fixed shape (which the bulk modulus also assumes), and directions are on the conventional cell's three axes.", "known_errors": "Against measurements, the main method's activation energies with equilibrium vacancies, taken at a pure element's chemical potential or midway between the two and not at these records' narrower limits, were 51% off on average (2.25 eV, and at worst 101% too high, for Mo in MoSi₂) for 10 cases in TiC, ZrC, NbC, NiAl, MoSi₂, TiSi₂, CoSi₂ and TiN, and 9 were too high. That misses our mark for the values. The other functionals erred alike. The cell's size and the search's limits explain a part. The rest, which wasn't tested, is probably that real samples are off stoichiometry, and diffuse by clusters of defects or along boundaries. So diffusion in a real film may be many decades faster. The barrier wasn't checked apart from the other terms. In tests, a final mesh 1.6 times as dense moved 9 barriers by 0.01 eV on average (0.4% of their size, and 0.03 eV at most), and 21 vacancies' formation energies by 0.03 eV on average (1.4% of their size, and 0.13 eV at most). Cells of twice the size moved 14 barriers by 0.09 eV on average (3.0% of their size, and 0.39 eV at most), and 12 vacancies' formation energies by 0.07 eV on average (2.3% of their size, and 0.29 eV at most). VASP in our DFT code's place moved 7 barriers by 0.01 eV on average (0.3% of their size, and 0.02 eV at most), and 4 vacancies' formation energies by 0.01 eV on average (0.3% of their size, and 0.02 eV at most). The search can miss a lower path or form. Of 53 routes that a test searched again, twice as hard and with other potentials, 4 ended with a saddle or a resting form over 0.1 eV lower, and 2 with one that much higher, by up to 23% of the barrier. Binding energies are less sure in proportion. The denser mesh moved 7 of them by 0.03 eV on average (9% of their size, and 0.06 eV at most), and the larger cells moved 10 by 0.04 eV (10%, and 0.14 eV at most).", "host": {"name": "Ta₂AlC", "structure": "layered MAX phase", "space_group": "P6_3/mmc (194)", "r²SCAN lattice constants, Å": [3.076, 3.076, 13.93], "r²SCAN bulk modulus, GPa": 205, "supercell": "128 sites, at least 12.3 Å from their images", "formation energy, eV per atom": {"r²SCAN": -0.62, "PBEsol": -0.58, "RPBE": -0.56, "optB86b-vdW": -0.57}}, "values": {"migration barrier, eV": {"r²SCAN": 1.38, "PBEsol": 1.29, "RPBE": 1.26, "optB86b-vdW": 1.27, "HSE06": 1.46}, "vacancy's formation energy, eV": {"against pure Al": {"r²SCAN": 2.94, "PBEsol": 3.01, "RPBE": 2.71, "optB86b-vdW": 2.92}}, "activation energy with equilibrium vacancies, eV": {"against pure Al": {"r²SCAN": 4.38, "PBEsol": 4.33, "RPBE": 4.02, "optB86b-vdW": 4.22}}, "binding energy of the lowest pair, eV": {"r²SCAN": -0.06, "PBEsol": -0.03, "RPBE": -0.05, "optB86b-vdW": -0.03}, "activation energy at a fixed concentration of vacancies, eV": {"r²SCAN": 1.44, "PBEsol": 1.32, "RPBE": 1.31, "optB86b-vdW": 1.3}, "r²SCAN binding energy of a pair 5.33 Å apart, eV": -0.06, "the path's highest hop that moves the guest": {"in which": "the guest moves 3.21 Å", "its top over the lowest pair, eV": {"r²SCAN": 1.38, "PBEsol": 1.29, "RPBE": 1.26, "optB86b-vdW": 1.27, "HSE06": 1.46}}, "directions": "That barrier is for travel within the (0 0 1) plane or any equivalent. No way in all three dimensions was established. A vacancy that goes further than 6.1 Å from the guest wasn't tried, and might open more directions at that barrier.", "agreement": "r²SCAN, PBEsol, RPBE and optB86b-vdW put the migration barrier from 1.26 to 1.38 eV, a spread of 9% of r²SCAN's value."}, "rates": {"about": "Each is log₁₀ of a rate in s⁻¹, as ν exp(−E/kT) with that functional's energy. ν is 2.6 THz, the frequency in a sine-shaped well of the limiting hop's r²SCAN height, length and mass. That leaves out the entropy and the number of equivalent hops, which can add two or more decades, and an error of 0.1 eV is 0.75 decades at 400 °C.", "one pair's passages over the highest saddle": {"100 °C": {"r²SCAN": -6.2, "PBEsol": -5.0, "RPBE": -4.6, "optB86b-vdW": -4.7}, "400 °C": {"r²SCAN": 2.1, "PBEsol": 2.7, "RPBE": 3.0, "optB86b-vdW": 2.9}, "800 °C": {"r²SCAN": 5.9, "PBEsol": 6.3, "RPBE": 6.5, "optB86b-vdW": 6.5}}}, "the lowest form, in r²SCAN": {"form": "The guest is on a site of Al, 0.12 Å from its centre. Empty site: Al (3.1 Å from the guest).", "guest's nearest atoms' distances, Å": {"Ta": [2.8, 2.8, 2.85, 2.85, 2.92, 2.92], "Al": [2.92, 2.94, 2.98, 3.06, 3.08]}, "guest's moment, μB": 0.0, "relaxation volume, Å³": 1.3, "atoms around the guest (x y z from it, Å)": "Ta -0.06 -1.67 -2.25; Ta -0.06 -1.67 2.25; Ta 1.47 1.00 -2.23; Ta 1.47 1.00 2.23; Al 1.44 -2.54 0.00; Ta -1.58 0.99 2.25; Ta -1.58 0.99 -2.25; Al 2.93 0.19 0.00; Al -1.57 -2.53 0.00; Al -3.05 0.12 0.00; Al -1.46 2.72 0.00"}, "the highest saddle, in r²SCAN": {"on a hop in which": "the guest moves 3.21 Å", "guest's nearest atoms' distances, Å": {"Al": [2.58, 2.83], "Ta": [2.61, 2.61, 3.04, 3.04, 3.05, 3.05]}, "guest's moment, μB": 0.0, "relaxation volume, Å³": 1.8, "atoms around the guest (x y z from it, Å)": "Al -2.23 1.30 0.00; Ta 1.09 -0.62 -2.29; Ta 1.09 -0.62 2.30; Al 2.46 -1.40 0.00; Ta -1.99 -0.57 -2.22; Ta -0.49 2.02 -2.22; Ta -1.99 -0.57 2.23; Ta -0.49 2.02 2.23"}, "path": {"about": "Energies here are r²SCAN's with the quicker settings, over form A, which is the lowest with the final ones. These hops can be repeated without end, and each round advances the guest by 2.66 Å along [2 1 0] on average.", "forms": {"A": {"energy, eV": 0.0, "form": "The guest is on a site of Al, 0.12 Å from its centre. Empty site: Al (3.1 Å from the guest)."}}, "hops": [{"from": "A", "to": "A", "in which": "the guest moves 3.21 Å", "top, eV": 1.36}, {"from": "A", "to": "A", "in which": "an atom of Al moves 2.85 Å", "top, eV": 0.61}, {"from": "A", "to": "A", "in which": "an atom of Al moves 2.81 Å", "top, eV": 0.49}]}, "run_times": ["r²SCAN relaxation of the perfect supercell, in our DFT code (128 atoms): 80 s on 16 vCPUs (AMD EPYC).", "r²SCAN single points at the full cutoff, on the fine mesh with a search for lower electronic states, and on the coarse mesh, in our DFT code, 6 runs (127 to 128 atoms): 339 to 2,106 s each on 32 vCPUs (AMD EPYC, AMD EPYC 9755, Intel Xeon).", "single points in PBEsol, RPBE, optB86b-vdW, in our DFT code, 4 runs (127 to 128 atoms): 121 to 1,639 s each on 8 vCPUs (AMD EPYC, Intel Xeon).", "relaxations of a reference crystal or molecule in each functional, in our DFT code, 10 runs (1 to 8 atoms): 5 to 43 s each on 8 vCPUs (AMD EPYC).", "a search for forms and paths with the learned potential PET-OMat-S 1.0, which only proposes structures (127 atoms): 489 s on 8 vCPUs (Intel Xeon).", "a stretch of the search for the lowest path, which is many r²SCAN relaxations and elastic bands, in our DFT code (127 atoms): 2,703 s on 16 vCPUs (AMD EPYC).", "single points in HSE06, in our DFT code (127 atoms): 57 s on one H100.", "a search for single sites' forms with the learned potential PET-OMat-S 1.0, which only proposes structures, 2 runs (127 to 128 atoms): 63 to 206 s each on 4 vCPUs (AMD EPYC, Intel Xeon).", "r²SCAN relaxations of one site, in our DFT code, 2 runs (127 to 128 atoms): 257 to 489 s each on 8 vCPUs (AMD EPYC, Intel Xeon)."]}